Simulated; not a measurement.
{"formula": "KBr", "space_group": "Fm-3m", "property": "infrared spectrum", "method": {"name": "r²SCAN+rVV10, from the harmonic vibrations at Γ and the Born charges, with the response to a field in r²SCAN", "program": "dft", "known_error": "In our tests of r²SCAN on 200 measured infrared and Raman lines of 41 crystals, half of the frequencies were within 1.6% and nine in ten within 7%, soft ones worst, but no intensity was compared with a measurement."}, "notes": ["By symmetry, the optical modes are T1u, seen in infrared spectra alone.", "The lines are at their harmonic, transverse frequencies. Stability away from Γ wasn't calculated. Intensities are areas, averaged over directions and for a mole of the formula as it's written. A relative one has the largest as 100. Only the main shares of the kinetic energy are given.", "The remaining notes are on the crystal's structure and ground state.", "The gap of a halide in r²SCAN+rVV10 is typically 25 to 35% too narrow, by our tests."], "caution": "The crystal's structure or ground state is in some doubt; see the notes after the results.", "values": {"infrared_active_lines": 1, "strongest_line_cm-1": 125, "its_intensity_km_per_mol": 135, "total_intensity_km_per_mol": 135, "highest_polar_longitudinal_frequency_cm-1": 169, "lines": [{"frequency_cm-1": 125, "symmetry": "T1u", "relative_intensity": 100, "raman_active": false, "kinetic_energy": "K 67%, Br 33%"}]}, "measured": ["The measured highest infrared-active phonon that isn't an LO mode is 115 cm⁻¹, at room temperature, by far-infrared transmission, on a film (Fuller, thesis, 1965).", "A measured frequency includes anharmonicity, which a harmonic one leaves out, and a mode that the measurement doesn't see can lie higher.", "Measured: zone-centre LO phonon 163 cm⁻¹ (rock-salt, single crystal, from assignment of second-order Raman spectra).", "Measured: zone-centre LO phonon 165 cm⁻¹ (infrared reflectivity oscillator fit)."], "structure": {"cell": {"a": 6.54}, "sites": [["K", "4a", 0, 0, 0], ["Br", "4b", 0.5, 0.5, 0.5]], "relaxed_in": "r²SCAN+rVV10", "starting_structure": "a measured one from the Crystallography Open Database"}, "ground_state": {"method": "r²SCAN+rVV10", "program": "dft", "energy_above_hull_meV_per_atom": 0, "magnetic_order": "none"}, "notes_on_the_results": {"notes": ["The Born charges, as means over directions and each element's atoms, are 1.10 for K and −1.10 for Br. A flat surface's strongest phonon polariton, at which the permittivity is −1, lies at 158 cm⁻¹.", "The remaining notes are on the crystal's structure and ground state.", "Learned potentials relaxed some other structures of this formula and put them higher, and DFT didn't calculate them, so one may still be lower."]}, "run_times": {"this_property": ["r²SCAN+rVV10 finite-difference Γ-point phonons with their ground state (2 atoms, 5×5×5 k-mesh): 8 s on 4 vCPUs (AMD EPYC).", "r²SCAN DFPT permittivity and Born charges with their ground state (2 atoms, 5×5×5 k-mesh, further k-points of its own for the field's response): 7 s on 4 vCPUs (AMD EPYC).", "Together these used 60 vCPU-seconds."]}}